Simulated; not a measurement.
{"formula": "YbYS3", "space_group": "Cmcm", "property": "effective masses", "method": {"name": "r²SCAN without spin–orbit coupling or phonons, as the bare bands' conductivity masses, averaged over each edge's carriers at 300 K", "program": "The DFT code and BoltzTraP2 26.3.1"}, "notes": ["A carrier's mass is the harmonic mean over directions.", "The distance to the next band is the least at one k-point, among the states within 0.1 eV of the edge.", "Spin–orbit coupling on its heavy atoms can change the masses markedly.", "The moments are held in their order, which a real crystal may have lost at 300 K. Another order, even of nearly the same energy, can halve or double a heavy mass.", "The remaining notes are on the crystal's structure and ground state.", "r²SCAN binds trivalent Yb too weakly, by about 0.6 eV for each Yb atom beyond its usual error, and divalent YbCl₂ by 0.4, in our tests against measurement. It also puts Yb's filled 4f levels too high, which narrows the gap of a compound of divalent Yb or closes it.", "Beside the open 4f shell of trivalent Ce, Eu or Yb, the gap in r²SCAN usually opens at the 4f levels, and was 4 to 8 times too narrow in our tests on five oxides.", "r²SCAN can choose the wrong magnetic order, or give one to a crystal that really has none."], "caution": "Some of these results are doubtful; see the notes after them.", "structure": {"cell": {"a": 3.793, "b": 12.473, "c": 9.424}, "sites": [["Yb", "4a", 0, 0, 0], ["Y", "4c", 0, 0.2508, 0.25], ["S", "4c", 0, 0.9057, 0.25], ["S", "8f", 0, 0.3548, 0.571]], "relaxed_in": "r²SCAN", "starting_structure": "a guess, made by putting other elements into another crystal's structure, and relaxing or resizing it with learned potentials"}, "values": {"electron_mass_mₑ": 6.1, "electron_masses_by_direction_mₑ": {"along b": 4.3, "along c": 6.5, "along a": 9.1}, "electron_density_of_states_mass_mₑ": 10, "effective_density_of_conduction_states_at_300_K_per_cm3": 7.9e+20, "distance_to_the_next_conduction_band_of_its_spin_eV": 0.0, "hole_mass_mₑ": 2.0, "hole_masses_by_direction_mₑ": {"along c": 1.2, "along a": 2.3, "along b": 5.4}, "hole_density_of_states_mass_mₑ": 3.4, "effective_density_of_valence_states_at_300_K_per_cm3": 1.6e+20, "distance_to_the_next_valence_band_of_its_spin_eV": 0.0}, "ground_state": {"method": "r²SCAN", "program": "dft", "energy_above_hull_meV_per_atom": 43, "magnetic_order": "antiferromagnetic", "kind_of_order_is_decided_in_this_method": false}, "notes_on_the_results": {"notes": ["Two bands of one spin meet at the valence top, to within 5 meV.", "The gap of these bands, 0.12 eV, is well under HSE06's, 1.62, so their edges may be other states than the real ones, or have other shapes.", "The magnetic cell is twice as large as the crystal's primitive cell. That folds the bands, so the next band can be the same one, brought from another wavevector.", "The remaining notes are on the crystal's structure and ground state.", "Learned potentials relaxed some other structures of this formula and put them higher, and DFT didn't calculate them, so one may still be lower.", "The magnetic order is undecided, since the states that were compared may fill their orbitals differently."], "on_the_method": {"known_error": "We have no test on magnets or on bands as narrow as its electrons', whose masses depend strongly on the functional, and whose real carriers often hop as small polarons."}}, "run_times": {"this_property": ["r²SCAN single point with band energies, 7 runs (20 atoms, 240 k-points, spin-polarised): from 60 s (bands at 42 k-points) to 3.2 min (bands at 320 k-points) on 16 vCPUs, summing to 11 min.", "BoltzTraP2, band interpolation and Boltzmann transport (20 atoms, 16 bands, 728 irreducible k-points): 23 s on 4 vCPUs (Intel Xeon).", "Together these used 3.1 vCPU-hours."]}}